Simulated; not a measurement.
{"formula": "MnPtO4", "space_group": "I4_1md", "property": "magnetic ground state among collinear orders", "method": {"name": "r²SCAN+U (U = 1.7 eV on Mn)", "program": "dft", "known_error": "On oxides and halides with a U in our tests, it told rightly whether a magnet has a net moment or is an antiferromagnet in 158 of 184, missed measured ordered moments by 0.3 μB on average, and gave an order to 10 of 11 that really have none. Its competing phases and elements may have used any of our builds. Put on one zero, their energies agreed within 0.13 meV per atom in nine of ten, but about one magnetic run in fifty ended in another state."}, "notes": ["The moments are spins alone, and a site's is that within a sphere whose radius is about 0.4 of its atom's shortest bond.", "The values with spin–orbit coupling rest on a further run, with no atom moved and the spins started along c. All the others leave it out.", "In our tests on oxides, the gap in r²SCAN with a U missed measured ones by 0.5 eV on average, and was about as often too wide as too narrow."], "caution": "Some of these results are doubtful; see the notes after them.", "structure": {"cell": {"a": 6.326, "c": 6.041}, "sites": [["Mn", "4a", 0, 0, 0], ["Pt", "4a", 0, 0, 0.4972], ["O", "8b", 0, 0.1896, 0.7584], ["O", "8b", 0, 0.1958, 0.2369]], "relaxed_in": "r²SCAN+U (U = 1.7 eV on Mn)", "starting_structure": "a calculated one from the Alexandria database"}, "values": {"magnetic_order": "antiferromagnetic", "kind_of_order_is_decided_in_this_method": true, "net_moment_μB_per_formula_unit": 0.0, "site_moments_μB": {"Mn": [2.54, -2.54]}, "with_spin_orbit": {"sizes_of_spin_moments_μB": {"Mn": 2.55}}, "without_it_on_the_same_k_points": {"sizes_of_spin_moments_μB": {"Mn": 2.54}}, "list_of_orders": [{"order": "the ground state's order (spins opposed in 3/4 of the Mn–Mn pairs at 3.51 Å and half at 5.41 Å)", "energy_meV_per_magnetic_atom": -14.8}, {"order": "spins opposed in all of the Mn–Mn pairs at 3.51 Å and none at 5.41 Å", "energy_meV_per_magnetic_atom": -13.0}, {"order": "spins opposed in half of the Mn–Mn pairs at 3.51 Å and half at 5.41 Å", "energy_meV_per_magnetic_atom": -9.8}, {"order": "spins opposed in half of the Mn–Mn pairs at 3.51 Å and all at 5.41 Å", "energy_meV_per_magnetic_atom": -6.6}, {"order": "parallel spins", "energy_meV_per_magnetic_atom": 0}]}, "ground_state": {"method": "r²SCAN+U", "program": "dft", "energy_above_hull_meV_per_atom": 20}, "notes_on_the_results": {"notes": ["By their coarse meshes of k-points, the list's energies can be several meV off.", "Spins are opposed in 3/4 of the Mn–Mn pairs at 3.51 Å. The spins form (101) layers 1.1 to 3.3 Å apart, two up and two down.", "This is the lowest state found from 16 collinear starts. The list's distances and energies, per Mn, are from rougher runs with fewer k-points, on the structure relaxed from parallel spins. With the two compared states relaxed and with the full k-points, this state lies 19.9 meV per Mn below parallel spins. The list leaves out further states, from −5.6 up.", "The electrons with a U may settle in several states, and this is the lowest that a search found in this cell."]}}